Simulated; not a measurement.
{"formula": "TiS2", "space_group": "P-3m1", "property": "point defect", "of": {"defect": "Ta on Ti's site"}, "method": {"name": "r²SCAN+rVV10 supercell at one k-point, searched from several starting structures in PBEsol, corrected for its size, and set against HSE06's band edges", "program": "VASP 6.6.1, with our DFT code for the band edges and the permittivity, and pydefect 0.10.1 for the correction", "known_error": "Twenty donors' levels were 0.15 eV from measured ones on average, but the seven deeper than 0.1 eV were 0.4 off and the worst 1.4; formation energies were 0.5 eV off for Schottky and Frenkel pairs, nearly all in halides, and a like calculation of neutral oxygen vacancies was 0.8 eV off."}, "notes": ["Charges from +1 to −1 were calculated, in a supercell of 54 atoms whose images lie 10.2 Å apart. There, at one mean-value k-point, away from Γ, VASP relaxed eight defect structures with PBEsol, and then, with r²SCAN+rVV10, the best at each charge that the defect held. A relaxation stops, often at its first step in the second functional, once it is predicted to gain under 4 meV more in the first or 8 meV in the second, and that gain is counted. One that runs out of steps may have up to 50 meV left. The size correction (after Kumagai and Oba) uses a static permittivity of 9 to 163 by axis.", "Only the nearest neighbours are listed, so longer bonds may be left out."], "caution": "Some of these results are doubtful; see the notes after them.", "values": {"host_band_gap_eV": 0.62, "stable_charges": [1, 0], "transition_levels": [{"charges": "+1/0", "above_valence_band_eV": 0.62, "below_conduction_band_eV": 0.0, "kind": "shallow donor"}], "formation_energy_with_fermi_level_at_valence_band_top_eV": {"+1": -0.4, "0": 0.22}, "formation_energy_with_fermi_level_in_mid_gap_eV": -0.09, "growth_for_these_energies": {"favours_the_defect": "most", "chemical_potentials_from_elements_at_0_K_eV": {"Ta": -2.51, "Ti": -3.36}, "in_equilibrium_with": ["solid Ti₂TaS₆ (structure by analogy)"]}}, "structure": {"cell": {"a": 3.411, "c": 5.74}, "sites": [["Ti", "1a", 0, 0, 0], ["S", "2d", "1/3", "2/3", 0.2448]], "relaxed_in": "r²SCAN+rVV10", "starting_structure": "a measured one from the Crystallography Open Database"}, "ground_state": {"method": "r²SCAN+rVV10", "program": "our DFT code", "energy_above_hull_meV_per_atom": 0, "magnetic_order": "none"}, "notes_on_the_results": {"notes": ["Aligned by the mean electrostatic potential, HSE06's valence-band top lies 0.19 eV below r²SCAN+rVV10's, and its conduction-band bottom 0.31 eV above r²SCAN+rVV10's, whose gap is 0.12 eV with the supercell's settings. Unless it is said below, a deep level stays put while those edges move, so its depth changes by that edge's shift.", "The level (+1/0) is shallow: no deeper state of its electron was found by a search that began in PBEsol, and a hydrogen-like model with a calculated band mass of 0.6 free-electron masses binds it by under 0.01 eV.", "At a charge of +1, it has 6 S at 2.44 Å, where Ti had 6 S at 2.42 Å.", "Where Ta has a partly filled d or f shell, its levels are less sure, since r²SCAN misplaces such a shell. At a charge of −1 the extra electrons spread widely from each of the search's usual starting structures that settled in PBEsol, whose conduction band lies too low. So three distorted starting structures were relaxed again at a k-point where that band lies 0.30 eV higher. None gave a settled structure with those electrons localised in the gap. A DX centre isn't ruled out.", "With the Fermi level at the valence-band top, the formation energy is 1.04 eV at a charge of −1. By these runs that charge is never stable, and in a larger cell the defect may not keep it.", "With the Fermi level less than 0.40 eV above the valence-band top its energy is below zero, so it would form until it had pushed the Fermi level back.", "The remaining notes are on the crystal's structure and ground state.", "In r²SCAN+rVV10, a gap as narrow as this crystal's is often half the real one, or less."]}, "run_times": {"this_property": ["Our DFT code, r²SCAN single point, 2 runs (3 atoms): 4 s (196 k-points) and 5 s (847 k-points) on 4 vCPUs (AMD EPYC).", "Our DFT code, r²SCAN single point with band energies, 4 runs (3 atoms): from 4 s (450 k-points, bands at 6 k-points) to 6 s (450 k-points, bands at 232 k-points) on 4 vCPUs (AMD EPYC), summing to 20 s.", "Our DFT code, HSE06 single point with band energies (3 atoms, 288 k-points, bands at 3 k-points): 19 s on 16 vCPUs (AMD EPYC).", "Our DFT code, HSE06 single point (3 atoms, 288 k-points): 8 s on 16 vCPUs (AMD EPYC).", "Our DFT code, r²SCAN DFPT Γ-point phonons, permittivity and Born charges with their ground state (3 atoms, 847 k-points, 1,372-point k-mesh for the density and further k-points of its own for the field's response): 27 s on 16 vCPUs (AMD EPYC).", "pydefect, finite-size charge corrections, 9 runs: 2 to 4 s each on 4 vCPUs (AMD EPYC), summing to 28 s.", "Its runs, timed or not, include those on the perfect crystal, and any on an element, but not those behind its hull of competing phases."]}}